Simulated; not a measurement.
{"formula": "V2IBr5", "space_group": "P1", "property": "band gap", "method": {"name": "HSE06, without phonons or spin–orbit coupling, but for the values that name the coupling", "program": "dft", "known_error": "In our tests on 44 magnetic insulators of 3d metals, HSE06 missed the measured gap, mostly an edge of absorption, by 0.7 eV on average, and was usually too wide."}, "notes": ["Whether the gap is direct is judged in the zone of the magnetic cell, which is twice as large as the crystal's primitive cell and folds its bands.", "HSE06 can hold up moments and open a false gap in a compound that is really a metal, as many with one d electron or a mixed valence are.", "That is with the moments along c, and is only an estimate, since a magnet's band edges may be other states in the two methods.", "The remaining notes are on the crystal's structure and ground state.", "r²SCAN+U+rVV10 can choose the wrong magnetic order, or give one to a crystal that really has none.", "With a U, an order of the d orbitals can distort a crystal far more than it really does."], "values": {"band_gap_eV": 2.24, "gap_type": "indirect", "least_direct_gap_eV": 2.28, "band_gap_with_spin_orbit_eV": 2.16, "sizes_of_the_largest_moments_within_atomic_spheres_μB": {"V": 1.81}}, "structure": {"cell": {"a": 6.264, "b": 6.576, "c": 6.584, "alpha": 118.43, "beta": 90.86, "gamma": 90.09}, "sites": [["V", "1a", 0, 0, 0], ["V", "1a", 0.4955, 0.9993, 0.0002], ["I", "1a", 0.7441, 0.3336, 0.333], ["Br", "1a", 0.243, 0.9877, 0.3003], ["Br", "1a", 0.2477, 0.2998, 0.9892], ["Br", "1a", 0.2516, 0.6976, 0.698], ["Br", "1a", 0.747, 0.7007, 0.0082], ["Br", "1a", 0.7521, 0.0084, 0.701]], "relaxed_in": "r²SCAN+U+rVV10 (U = 1 eV on V)", "starting_structure": "a calculated one from the Open Quantum Materials Database"}, "ground_state": {"method": "r²SCAN+U+rVV10", "program": "dft", "energy_above_hull_meV_per_atom": 41, "band_gap_eV": 1.25, "band_gap_with_spin_orbit_eV": 1.17, "magnetic_order": "antiferromagnetic"}, "notes_on_the_results": {"notes": ["The gap with spin–orbit coupling is HSE06's, less the 0.08 eV that the coupling takes from the gap in r²SCAN+U+rVV10 on this structure.", "The remaining notes are on the crystal's structure and ground state.", "The crystal's structure is within 0.1 Å of space group Cm.", "The crystal's relaxation began in space group Amm2 with 8 atoms in the primitive cell, and didn't keep that symmetry."]}, "run_times": {"this_property": ["HSE06 single point with band energies (16 atoms, 18 k-points, bands at 8 k-points, spin-polarised): 54 s on 16 vCPUs (AMD EPYC)."]}}